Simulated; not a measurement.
{"formula": "KNaHfO3", "space_group": "C2/c", "property": "spin–orbit splittings at the band edges", "method": {"name": "r²SCAN with spin–orbit coupling", "program": "dft", "known_error": "In our tests on 11 semiconductors with no atom heavier than tellurium, r²SCAN's split-off energies were typically 5% under the measured ones (in Carrier and Wei, arXiv:cond-mat/0403409), while its gaps are usually too narrow, and its spin splittings have had only one test against measurement (Sakano et al., arXiv:1205.3005)."}, "notes": ["The bands, and so the gap, were made self-consistent with spin–orbit coupling, with no atom moved.", "The crystal has an inversion, which with time reversal keeps every level twofold, so no band's spins are split.", "Coordinates of k are in the reciprocal axes of the conventional cell.", "The remaining notes are on the crystal's structure and ground state.", "The gap in r²SCAN is typically 20 to 30% too narrow, by our tests."], "values": {"r²SCAN_gap_without_the_coupling_eV": 4.32, "r²SCAN_gap_with_the_coupling_eV": 4.31, "valence_top_at": "zone-boundary point k = (0, 1, 0)", "conduction_bottom_at": "Γ", "valence_spin_splitting_meV": 0, "valence_spin_splitting_coefficient_α_eV_Å": 0, "conduction_spin_splitting_meV": 0, "conduction_spin_splitting_coefficient_α_eV_Å": 0}, "structure": {"cell": {"a": 5.888, "b": 11.425, "c": 5.731, "beta": 96.83}, "sites": [["K", "4e", 0, 0.2355, 0.25], ["Na", "4e", 0, 0.9238, 0.25], ["Hf", "4e", 0, 0.5574, 0.25], ["O", "4e", 0, 0.7247, 0.25], ["O", "8f", 0.2225, 0.4775, 0.5001]], "relaxed_in": "r²SCAN", "starting_structure": "a calculated one, made by putting other elements into a structure from the Materials Project or the Crystallography Open Database and relaxing it with the learned potential PET-OMat"}, "ground_state": {"method": "r²SCAN", "program": "dft", "energy_above_hull_meV_per_atom": 60, "magnetic_order": "none"}, "notes_on_the_results": {"notes": ["Without the coupling, neither edge is a threefold level that lies clear of the other bands, so no split-off energy is given."]}, "run_times": {"this_property": ["r²SCAN+SOC single point with band energies (12 atoms, 48 k-points, with a search for the band edges over many further k-points): 19 s on 16 vCPUs (AMD EPYC)."]}}